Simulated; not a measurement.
{"material": "amorphous LuNbO₄ on 4H-SiC", "family": "amorphous insulators on GaN and silicon carbide", "design": {"channel": "4H-SiC", "host": "Nb", "guest": "Lu", "share": 0.5, "nitrogen": 0}, "what": "one periodic stack of amorphous LuNbO₄ and 4H-SiC(0001), with two interfaces", "formula": "Lu15Nb15C120H24O72Si120", "method": "Quenched from the melt with the learned potential PET-MAD, and partly relaxed in r²SCAN with the channel's inner planes held. The barriers use this stack's line-up, HSE06 edges for the channel, and dielectric-dependent PBE0 edges for the vibrating glass. The channel is two mirrored halves, whose backs are capped with hydrogen and face each other across a gap.", "check_against_measurements": {"summary": "Barriers for holes were compared with 18 photoemission values from three groups, mostly of simple oxides on GaN. A change of insulator within one group's values was 0.63 eV off, against 1.03 eV for predicting no change, but among the metal oxides alone it was hardly better than predicting no change. Barriers for electrons failed the same check (1.6 eV off, no better than no change), and oxynitrides, the interface's own dipole and the other properties are unchecked.", "properties": {"barrier for holes": {"bar": "missed, with an error in a change of 0.63 eV, where 0.5 was allowed and predicting no change gives 1.03", "least_change_taken_as_resolved": "0.65 eV"}}, "failed": {"barrier for electrons": "an error in a change of 1.63 eV, against a bar of 0.50 and 1.60 for predicting no change"}}, "known_limit": "Against 12 measured cases on GaN and SiC, ten of this method's conduction edges were within about 0.8 eV, as often high as low. MgO's was about 3 eV too low, and that of an oxide of Al and Ti 1.5 eV too high. So a change in the barrier for electrons between insulators was no better than predicting none.", "caveats": ["By our own rule, a cell is partly crystallised if its cations' strongest Bragg peak is over half a perfect crystal's. Glassy ones have 0.15 to 0.4 of it, and some lie between.", "The hybrid's gaps of these glasses can miss those of real films by about 2 eV either way. Silica's is 9.9 eV against a measured 8.9 (Afanas'ev and Stesmans, 2000), and MgO's barriers on GaN are 2.3 eV for holes and 0.1 for electrons, against a measured 1.2 and 2.8 (Supardan and colleagues, 2019)."], "quench_ps": 14.1, "partly_crystallised": false, "strongest_bragg_peak_of_the_cations": 0.337, "barriers_ev": {"electrons": -0.395, "holes": 2.657}, "r2scan_gap_at_one_k_point_ev": 1.191, "largest_force_left_ev_angstrom": 0.468, "structure_from_learned_potential": {"lattice_angstrom": [[9.228, 5.328, 0.0], [-9.228, 5.328, 0.0], [0.0, 0.0, 44.399]], "sites_fractional": [["Si", 0.9991, 0.5006, 0.6179], ["Si", 0.1636, 0.8344, 0.6174], ["Si", 0.9926, 0.9929, 0.6188], ["Si", 0.163, 0.3309, 0.618], ["Si", 0.3304, 0.6664, 0.6177], ["Si", 0.3345, 0.1657, 0.6174], ["Si", 0.4936, 0.4989, 0.6175], ["Si", 0.6608, 0.8317, 0.6183], ["Si", 0.4979, 0.0003, 0.6171], ["Si", 0.6626, 0.3319, 0.6165], ["Si", 0.8287, 0.665, 0.6149], ["Si", 0.8272, 0.1655, 0.6178], ["C", 0.1648, 0.6667, 0.6034], ["C", 0.3321, 0.9992, 0.6029], ["C", 0.1627, 0.1635, 0.6045], ["C", 0.3277, 0.4985, 0.6034], ["C", 0.4961, 0.8325, 0.6034], ["C", 0.498, 0.3351, 0.603], ["C", 0.6608, 0.6655, 0.6031], ["C", 0.8289, 0.9982, 0.6042], ["C", 0.663, 0.1658, 0.6026], ["C", 0.8315, 0.4981, 0.6032], ["C", 0.9965, 0.8319, 0.6025], ["C", 0.9972, 0.3319, 0.6038], ["Si", 0.1665, 0.6667, 0.5608], ["Si", 0.3332, 0.9998, 0.5606], ["Si", 0.1656, 0.1659, 0.5613], ["Si", 0.332, 0.4996, 0.5607], ["Si", 0.4992, 0.8332, 0.5608], ["Si", 0.4996, 0.3338, 0.5606], ["Si", 0.6652, 0.6666, 0.5606], ["Si", 0.8326, 0.9996, 0.5612], ["Si", 0.6659, 0.1662, 0.5604], ["Si", 0.8333, 0.4994, 0.5605], ["Si", 0.9998, 0.8336, 0.5604], ["Si", 0.9997, 0.3331, 0.561], ["C", 0.1667, 0.5, 0.5465], ["C", 0.3333, 0.8333, 0.5465], ["C", 0.1667, 1.0, 0.5465], ["C", 0.3333, 0.3333, 0.5465], ["C", 0.5, 0.6667, 0.5465], ["C", 0.5, 0.1667, 0.5465], ["C", 0.6667, 0.5, 0.5465], ["C", 0.8333, 0.8333, 0.5465], ["C", 0.6667, 1.0, 0.5465], ["C", 0.8333, 0.3333, 0.5465], ["C", 0.0, 0.6667, 0.5465], ["C", 0.0, 0.1667, 0.5465], ["Si", 0.1667, 0.5, 0.5038], ["Si", 0.3333, 0.8333, 0.5038], ["Si", 0.1667, 1.0, 0.5038], ["Si", 0.3333, 0.3333, 0.5038], ["Si", 0.5, 0.6667, 0.5038], ["Si", 0.5, 0.1667, 0.5038], ["Si", 0.6667, 0.5, 0.5038], ["Si", 0.8333, 0.8333, 0.5038], ["Si", 0.6667, 1.0, 0.5038], ["Si", 0.8333, 0.3333, 0.5038], ["Si", 0.0, 0.6667, 0.5038], ["Si", 0.0, 0.1667, 0.5038], ["C", 0.1667, 0.6667, 0.4896], ["C", 0.3333, 0.0, 0.4896], ["C", 0.1667, 0.1667, 0.4896], ["C", 0.3333, 0.5, 0.4896], ["C", 0.5, 0.8333, 0.4896], ["C", 0.5, 0.3333, 0.4896], ["C", 0.6667, 0.6667, 0.4896], ["C", 0.8333, 0.0, 0.4896], ["C", 0.6667, 0.1667, 0.4896], ["C", 0.8333, 0.5, 0.4896], ["C", 0.0, 0.8333, 0.4896], ["C", 0.0, 0.3333, 0.4896], ["Si", 0.1667, 0.6667, 0.4471], ["Si", 0.3333, 0.0, 0.4471], ["Si", 0.1667, 0.1667, 0.4471], ["Si", 0.3333, 0.5, 0.4471], ["Si", 0.5, 0.8333, 0.4471], ["Si", 0.5, 0.3333, 0.4471], ["Si", 0.6667, 0.6667, 0.4471], ["Si", 0.8333, 0.0, 0.4471], ["Si", 0.6667, 0.1667, 0.4471], ["Si", 0.8333, 0.5, 0.4471], ["Si", 0.0, 0.8333, 0.4471], ["Si", 0.0, 0.3333, 0.4471], ["C", 1.0, 0.5, 0.433], ["C", 0.1667, 0.8333, 0.433], ["C", 0.0, 0.0, 0.433], ["C", 0.1667, 0.3333, 0.433], ["C", 0.3333, 0.6667, 0.433], ["C", 0.3333, 0.1667, 0.433], ["C", 0.5, 0.5, 0.433], ["C", 0.6667, 0.8333, 0.433], ["C", 0.5, 1.0, 0.433], ["C", 0.6667, 0.3333, 0.433], ["C", 0.8333, 0.6667, 0.433], ["C", 0.8333, 0.1667, 0.433], ["Si", 1.0, 0.5, 0.3904], ["Si", 0.1667, 0.8333, 0.3904], ["Si", 0.0, 0.0, 0.3904], ["Si", 0.1667, 0.3333, 0.3904], ["Si", 0.3333, 0.6667, 0.3904], ["Si", 0.3333, 0.1667, 0.3904], ["Si", 0.5, 0.5, 0.3904], ["Si", 0.6667, 0.8333, 0.3904], ["Si", 0.5, 1.0, 0.3904], ["Si", 0.6667, 0.3333, 0.3904], ["Si", 0.8333, 0.6667, 0.3904], ["Si", 0.8333, 0.1667, 0.3904], ["C", 0.1667, 0.6667, 0.3762], ["C", 0.3333, 0.0, 0.3762], ["C", 0.1667, 0.1667, 0.3762], ["C", 0.3333, 0.5, 0.3762], ["C", 0.5, 0.8333, 0.3762], ["C", 0.5, 0.3333, 0.3762], ["C", 0.6667, 0.6667, 0.3762], ["C", 0.8333, 0.0, 0.3762], ["C", 0.6667, 0.1667, 0.3762], ["C", 0.8333, 0.5, 0.3762], ["C", 0.0, 0.8333, 0.3762], ["C", 0.0, 0.3333, 0.3762], ["H", 0.1667, 0.6667, 0.3521], ["H", 0.3333, 0.0, 0.3521], ["H", 0.1667, 0.1667, 0.3521], ["H", 0.3333, 0.5, 0.3521], ["H", 0.5, 0.8333, 0.3521], ["H", 0.5, 0.3333, 0.3521], ["H", 0.6667, 0.6667, 0.3521], ["H", 0.8333, 0.0, 0.3521], ["H", 0.6667, 0.1667, 0.3521], ["H", 0.8333, 0.5, 0.3521], ["H", 0.0, 0.8333, 0.3521], ["H", 0.0, 0.3333, 0.3521], ["Si", 0.0041, 0.5048, 0.9997], ["Si", 0.1693, 0.8371, 0.9999], ["Si", 0.0038, 0.0078, 0.9992], ["Si", 0.1703, 0.341, 0.9996], ["Si", 0.3383, 0.6753, 0.999], ["Si", 0.3358, 0.1713, 0.0011], ["Si", 0.5029, 0.5059, 0.0004], ["Si", 0.6717, 0.8388, 0.0005], ["Si", 0.5015, 0.0052, 0.9997], ["Si", 0.6713, 0.3405, 0.0005], ["Si", 0.8339, 0.6702, 0.9996], ["Si", 0.8366, 0.1712, 0.0008], ["C", 0.1708, 0.6717, 0.0139], ["C", 0.3346, 0.0029, 0.0144], ["C", 0.1694, 0.1723, 0.0144], ["C", 0.337, 0.5079, 0.0136], ["C", 0.5045, 0.8396, 0.0136], ["C", 0.503, 0.3387, 0.0143], ["C", 0.6692, 0.6715, 0.0145], ["C", 0.8364, 0.004, 0.0145], ["C", 0.6681, 0.1709, 0.0138], ["C", 0.837, 0.5057, 0.0144], ["C", 0.0023, 0.8378, 0.0127], ["C", 0.0023, 0.3377, 0.0142], ["Si", 0.1674, 0.6674, 0.0565], ["Si", 0.3333, 0.0001, 0.0568], ["Si", 0.1668, 0.1675, 0.0566], ["Si", 0.3338, 0.5015, 0.0564], ["Si", 0.5007, 0.8343, 0.0565], ["Si", 0.5005, 0.3344, 0.0568], ["Si", 0.6671, 0.6674, 0.0568], ["Si", 0.8339, 0.0006, 0.0568], ["Si", 0.6667, 0.1672, 0.0566], ["Si", 0.834, 0.501, 0.0566], ["Si", 0.0005, 0.8341, 0.0561], ["Si", 0.0004, 0.334, 0.0566], ["C", 0.1667, 0.5, 0.0708], ["C", 0.3333, 0.8333, 0.0708], ["C", 0.1667, 1.0, 0.0708], ["C", 0.3333, 0.3333, 0.0708], ["C", 0.5, 0.6667, 0.0708], ["C", 0.5, 0.1667, 0.0708], ["C", 0.6667, 0.5, 0.0708], ["C", 0.8333, 0.8333, 0.0708], ["C", 0.6667, 1.0, 0.0708], ["C", 0.8333, 0.3333, 0.0708], ["C", 0.0, 0.6667, 0.0708], ["C", 0.0, 0.1667, 0.0708], ["Si", 0.1667, 0.5, 0.1134], ["Si", 0.3333, 0.8333, 0.1134], ["Si", 0.1667, 1.0, 0.1134], ["Si", 0.3333, 0.3333, 0.1134], ["Si", 0.5, 0.6667, 0.1134], ["Si", 0.5, 0.1667, 0.1134], ["Si", 0.6667, 0.5, 0.1134], ["Si", 0.8333, 0.8333, 0.1134], ["Si", 0.6667, 1.0, 0.1134], ["Si", 0.8333, 0.3333, 0.1134], ["Si", 0.0, 0.6667, 0.1134], ["Si", 0.0, 0.1667, 0.1134], ["C", 0.1667, 0.6667, 0.1276], ["C", 0.3333, 0.0, 0.1276], ["C", 0.1667, 0.1667, 0.1276], ["C", 0.3333, 0.5, 0.1276], ["C", 0.5, 0.8333, 0.1276], ["C", 0.5, 0.3333, 0.1276], ["C", 0.6667, 0.6667, 0.1276], ["C", 0.8333, 0.0, 0.1276], ["C", 0.6667, 0.1667, 0.1276], ["C", 0.8333, 0.5, 0.1276], ["C", 0.0, 0.8333, 0.1276], ["C", 0.0, 0.3333, 0.1276], ["Si", 0.1667, 0.6667, 0.1701], ["Si", 0.3333, 0.0, 0.1701], ["Si", 0.1667, 0.1667, 0.1701], ["Si", 0.3333, 0.5, 0.1701], ["Si", 0.5, 0.8333, 0.1701], ["Si", 0.5, 0.3333, 0.1701], ["Si", 0.6667, 0.6667, 0.1701], ["Si", 0.8333, 0.0, 0.1701], ["Si", 0.6667, 0.1667, 0.1701], ["Si", 0.8333, 0.5, 0.1701], ["Si", 0.0, 0.8333, 0.1701], ["Si", 0.0, 0.3333, 0.1701], ["C", 1.0, 0.5, 0.1842], ["C", 0.1667, 0.8333, 0.1842], ["C", 0.0, 0.0, 0.1842], ["C", 0.1667, 0.3333, 0.1842], ["C", 0.3333, 0.6667, 0.1842], ["C", 0.3333, 0.1667, 0.1842], ["C", 0.5, 0.5, 0.1842], ["C", 0.6667, 0.8333, 0.1842], ["C", 0.5, 1.0, 0.1842], ["C", 0.6667, 0.3333, 0.1842], ["C", 0.8333, 0.6667, 0.1842], ["C", 0.8333, 0.1667, 0.1842], ["Si", 1.0, 0.5, 0.2268], ["Si", 0.1667, 0.8333, 0.2268], ["Si", 0.0, 0.0, 0.2268], ["Si", 0.1667, 0.3333, 0.2268], ["Si", 0.3333, 0.6667, 0.2268], ["Si", 0.3333, 0.1667, 0.2268], ["Si", 0.5, 0.5, 0.2268], ["Si", 0.6667, 0.8333, 0.2268], ["Si", 0.5, 1.0, 0.2268], ["Si", 0.6667, 0.3333, 0.2268], ["Si", 0.8333, 0.6667, 0.2268], ["Si", 0.8333, 0.1667, 0.2268], ["C", 0.1667, 0.6667, 0.241], ["C", 0.3333, 0.0, 0.241], ["C", 0.1667, 0.1667, 0.241], ["C", 0.3333, 0.5, 0.241], ["C", 0.5, 0.8333, 0.241], ["C", 0.5, 0.3333, 0.241], ["C", 0.6667, 0.6667, 0.241], ["C", 0.8333, 0.0, 0.241], ["C", 0.6667, 0.1667, 0.241], ["C", 0.8333, 0.5, 0.241], ["C", 0.0, 0.8333, 0.241], ["C", 0.0, 0.3333, 0.241], ["H", 0.1667, 0.6667, 0.2651], ["H", 0.3333, 0.0, 0.2651], ["H", 0.1667, 0.1667, 0.2651], ["H", 0.3333, 0.5, 0.2651], ["H", 0.5, 0.8333, 0.2651], ["H", 0.5, 0.3333, 0.2651], ["H", 0.6667, 0.6667, 0.2651], ["H", 0.8333, 0.0, 0.2651], ["H", 0.6667, 0.1667, 0.2651], ["H", 0.8333, 0.5, 0.2651], ["H", 0.0, 0.8333, 0.2651], ["H", 0.0, 0.3333, 0.2651], ["O", 0.1976, 0.6108, 0.8399], ["O", 0.5137, 0.659, 0.9055], ["Lu", 0.9712, 0.9846, 0.7478], ["Lu", 0.3501, 0.2217, 0.7455], ["O", 0.6631, 0.48, 0.8494], ["Lu", 0.6045, 0.6409, 0.863], ["O", 0.1794, 0.3503, 0.9636], ["O", 0.8196, 0.6627, 0.9627], ["O", 0.0012, 0.4818, 0.7544], ["O", 0.5149, 0.7631, 0.8395], ["O", 0.4675, 0.7108, 0.7823], ["O", 0.6444, 0.0349, 0.7048], ["O", 0.4243, 0.2033, 0.8325], ["O", 0.8188, 0.1744, 0.6543], ["Nb", 0.346, 0.5021, 0.686], ["O", 0.6771, 0.0189, 0.912], ["O", 0.645, 0.8293, 0.655], ["O", 0.819, 0.8728, 0.7119], ["O", 0.1768, 0.4972, 0.7044], ["O", 0.2836, 0.9067, 0.844], ["Nb", 0.1514, 0.7341, 0.8626], ["Lu", 0.853, 0.5136, 0.936], ["O", 0.9568, 0.5843, 0.8868], ["Lu", 0.1557, 0.6902, 0.6847], ["Lu", 0.1859, 0.2002, 0.9369], ["O", 0.3837, 0.0007, 0.9092], ["O", 0.5256, 0.2292, 0.7778], ["O", 0.7375, 0.9118, 0.7695], ["Lu", 0.3003, 0.0937, 0.8718], ["O", 0.3179, 0.3444, 0.7077], ["Nb", 0.6368, 0.6587, 0.9335], ["O", 0.3397, 0.1723, 0.9644], ["O", 0.7991, 0.5111, 0.7902], ["O", 0.486, 0.0044, 0.9624], ["O", 0.6516, 0.32, 0.6532], ["Nb", 0.619, 0.196, 0.6868], ["Nb", 0.0615, 0.3354, 0.7564], ["O", 0.3345, 0.6684, 0.6556], ["O", 0.6812, 0.8396, 0.9626], ["O", 0.8009, 0.0157, 0.8301], ["Nb", 0.6461, 0.8974, 0.8061], ["O", 0.7118, 0.3182, 0.9031], ["Lu", 0.6154, 0.6818, 0.748], ["Lu", 0.5621, 0.4177, 0.8042], ["O", 0.4893, 0.1999, 0.7114], ["O", 0.4975, 0.4595, 0.7624], ["Nb", 0.523, 0.8641, 0.6854], ["O", 0.837, 0.7957, 0.8537], ["Lu", 0.9835, 0.4853, 0.8053], ["O", 0.9847, 0.1075, 0.9073], ["O", 0.0958, 0.8858, 0.8881], ["O", 0.9747, 0.6922, 0.708], ["Nb", 0.9575, 0.9367, 0.8806], ["Nb", 0.7877, 0.4334, 0.8694], ["Lu", 0.0197, 0.1366, 0.8149], ["O", 0.984, 0.2047, 0.7244], ["Nb", 0.8382, 0.7341, 0.6906], ["O", 0.4129, 0.4806, 0.831], ["Lu", 0.9691, 0.3231, 0.684], ["O", 0.1008, 0.0955, 0.8557], ["O", 0.1827, 0.8386, 0.9617], ["O", 0.7904, 0.3377, 0.7069], ["O", 0.3442, 0.1635, 0.6534], ["O", 0.1636, 0.3298, 0.6564], ["O", 0.1921, 0.4821, 0.7903], ["O", 0.6933, 0.5808, 0.7116], ["O", 0.5109, 0.006, 0.6549], ["O", 0.2589, 0.0107, 0.7786], ["Lu", 0.8263, 0.5151, 0.7395], ["O", 0.6762, 0.3469, 0.9636], ["O", 0.8076, 0.8438, 0.9129], ["O", 0.6959, 0.5599, 0.9081], ["O", 0.8551, 0.355, 0.8418], ["O", 0.4914, 0.6765, 0.7068], ["O", 0.3487, 0.7067, 0.962], ["O", 0.6788, 0.6805, 0.8075], ["O", 0.1478, 0.2183, 0.7719], ["O", 0.0084, 0.5042, 0.6549], ["O", 0.5382, 0.9907, 0.8021], ["O", 0.8638, 0.7363, 0.7598], ["Nb", 0.4122, 0.0704, 0.8025], ["Nb", 0.3548, 0.6026, 0.8148], ["O", 0.8303, 0.1583, 0.9641], ["O", 0.8171, 0.6615, 0.6515], ["O", 0.0051, 0.0224, 0.9627], ["Nb", 0.8738, 0.7334, 0.8031], ["Lu", 0.1741, 0.1328, 0.6793], ["Lu", 0.5103, 0.2009, 0.9322], ["O", 0.2334, 0.7251, 0.9005], ["O", 0.157, 0.0504, 0.7222], ["O", 0.514, 0.5213, 0.9634], ["O", 0.3616, 0.2441, 0.9062], ["Nb", 0.3232, 0.8399, 0.936], ["O", 0.987, 0.9788, 0.6556], ["O", 0.0048, 0.5116, 0.9636], ["O", 0.4704, 0.4994, 0.6543], ["Nb", 0.8116, 0.0206, 0.9338], ["O", 0.3583, 0.8332, 0.704], ["O", 0.9323, 0.2551, 0.7881], ["O", 0.0003, 0.6855, 0.8277], ["O", 0.984, 0.9365, 0.7986], ["O", 0.1602, 0.8352, 0.6536]]}, "structure_after_r2scan": {"lattice_angstrom": [[9.228, 5.328, 0.0], [-9.228, 5.328, 0.0], [0.0, 0.0, 44.399]], "sites_fractional": [["Si", 0.0019, 0.5024, 0.6174], ["Si", 0.1647, 0.8358, 0.6175], ["Si", 0.9956, 0.9981, 0.6175], ["Si", 0.1669, 0.3315, 0.6169], ["Si", 0.3344, 0.6682, 0.6171], ["Si", 0.3332, 0.166, 0.6176], ["Si", 0.4969, 0.4996, 0.6167], ["Si", 0.6642, 0.8332, 0.6175], ["Si", 0.5001, 0.0005, 0.6171], ["Si", 0.6641, 0.3321, 0.6163], ["Si", 0.8311, 0.667, 0.6159], ["Si", 0.8288, 0.1668, 0.6172], ["C", 0.1675, 0.6686, 0.6034], ["C", 0.3337, 0.0002, 0.6033], ["C", 0.1652, 0.1653, 0.6032], ["C", 0.3309, 0.5, 0.603], ["C", 0.4989, 0.8339, 0.603], ["C", 0.499, 0.3344, 0.6031], ["C", 0.6641, 0.6665, 0.6031], ["C", 0.8303, 0.0003, 0.6035], ["C", 0.6643, 0.1664, 0.6024], ["C", 0.8331, 0.4999, 0.6036], ["C", 0.9976, 0.8331, 0.6028], ["C", 0.9997, 0.3332, 0.6038], ["Si", 0.1671, 0.6671, 0.5608], ["Si", 0.3335, 0.9999, 0.5608], ["Si", 0.1663, 0.1663, 0.5608], ["Si", 0.3325, 0.4998, 0.5605], ["Si", 0.4996, 0.8336, 0.5605], ["Si", 0.4997, 0.3334, 0.5606], ["Si", 0.6661, 0.6667, 0.5605], ["Si", 0.8327, 0.0, 0.5609], ["Si", 0.6659, 0.1662, 0.5603], ["Si", 0.8334, 0.4999, 0.5607], ["Si", 0.9997, 0.8334, 0.5606], ["Si", 0.0001, 0.3331, 0.5608], ["C", 0.1667, 0.5, 0.5465], ["C", 0.3333, 0.8333, 0.5465], ["C", 0.1667, 1.0, 0.5465], ["C", 0.3333, 0.3333, 0.5465], ["C", 0.5, 0.6667, 0.5465], ["C", 0.5, 0.1667, 0.5465], ["C", 0.6667, 0.5, 0.5465], ["C", 0.8333, 0.8333, 0.5465], ["C", 0.6667, 1.0, 0.5465], ["C", 0.8333, 0.3333, 0.5465], ["C", 0.0, 0.6667, 0.5465], ["C", 0.0, 0.1667, 0.5465], ["Si", 0.1667, 0.5, 0.5038], ["Si", 0.3333, 0.8333, 0.5038], ["Si", 0.1667, 1.0, 0.5038], ["Si", 0.3333, 0.3333, 0.5038], ["Si", 0.5, 0.6667, 0.5038], ["Si", 0.5, 0.1667, 0.5038], ["Si", 0.6667, 0.5, 0.5038], ["Si", 0.8333, 0.8333, 0.5038], ["Si", 0.6667, 1.0, 0.5038], ["Si", 0.8333, 0.3333, 0.5038], ["Si", 0.0, 0.6667, 0.5038], ["Si", 0.0, 0.1667, 0.5038], ["C", 0.1667, 0.6667, 0.4896], ["C", 0.3333, 0.0, 0.4896], ["C", 0.1667, 0.1667, 0.4896], ["C", 0.3333, 0.5, 0.4896], ["C", 0.5, 0.8333, 0.4896], ["C", 0.5, 0.3333, 0.4896], ["C", 0.6667, 0.6667, 0.4896], ["C", 0.8333, 0.0, 0.4896], ["C", 0.6667, 0.1667, 0.4896], ["C", 0.8333, 0.5, 0.4896], ["C", 0.0, 0.8333, 0.4896], ["C", 0.0, 0.3333, 0.4896], ["Si", 0.1667, 0.6667, 0.4471], ["Si", 0.3333, 0.0, 0.4471], ["Si", 0.1667, 0.1667, 0.4471], ["Si", 0.3333, 0.5, 0.4471], ["Si", 0.5, 0.8333, 0.4471], ["Si", 0.5, 0.3333, 0.4471], ["Si", 0.6667, 0.6667, 0.4471], ["Si", 0.8333, 0.0, 0.4471], ["Si", 0.6667, 0.1667, 0.4471], ["Si", 0.8333, 0.5, 0.4471], ["Si", 0.0, 0.8333, 0.4471], ["Si", 0.0, 0.3333, 0.4471], ["C", 1.0, 0.5, 0.433], ["C", 0.1667, 0.8333, 0.433], ["C", 0.0, 0.0, 0.433], ["C", 0.1667, 0.3333, 0.433], ["C", 0.3333, 0.6667, 0.433], ["C", 0.3333, 0.1667, 0.433], ["C", 0.5, 0.5, 0.433], ["C", 0.6667, 0.8333, 0.433], ["C", 0.5, 1.0, 0.433], ["C", 0.6667, 0.3333, 0.433], ["C", 0.8333, 0.6667, 0.433], ["C", 0.8333, 0.1667, 0.433], ["Si", 1.0, 0.5, 0.3904], ["Si", 0.1667, 0.8333, 0.3904], ["Si", 0.0, 0.0, 0.3904], ["Si", 0.1667, 0.3333, 0.3904], ["Si", 0.3333, 0.6667, 0.3904], ["Si", 0.3333, 0.1667, 0.3904], ["Si", 0.5, 0.5, 0.3904], ["Si", 0.6667, 0.8333, 0.3904], ["Si", 0.5, 1.0, 0.3904], ["Si", 0.6667, 0.3333, 0.3904], ["Si", 0.8333, 0.6667, 0.3904], ["Si", 0.8333, 0.1667, 0.3904], ["C", 0.1667, 0.6667, 0.3762], ["C", 0.3333, 0.0, 0.3762], ["C", 0.1667, 0.1667, 0.3762], ["C", 0.3333, 0.5, 0.3762], ["C", 0.5, 0.8333, 0.3762], ["C", 0.5, 0.3333, 0.3762], ["C", 0.6667, 0.6667, 0.3762], ["C", 0.8333, 0.0, 0.3762], ["C", 0.6667, 0.1667, 0.3762], ["C", 0.8333, 0.5, 0.3762], ["C", 0.0, 0.8333, 0.3762], ["C", 0.0, 0.3333, 0.3762], ["H", 0.1667, 0.6667, 0.3521], ["H", 0.3333, 0.0, 0.3521], ["H", 0.1667, 0.1667, 0.3521], ["H", 0.3333, 0.5, 0.3521], ["H", 0.5, 0.8333, 0.3521], ["H", 0.5, 0.3333, 0.3521], ["H", 0.6667, 0.6667, 0.3521], ["H", 0.8333, 0.0, 0.3521], ["H", 0.6667, 0.1667, 0.3521], ["H", 0.8333, 0.5, 0.3521], ["H", 0.0, 0.8333, 0.3521], ["H", 0.0, 0.3333, 0.3521], ["Si", 0.0025, 0.5011, 0.9997], ["Si", 0.1675, 0.8333, 0.0002], ["Si", 0.0021, 0.0039, 0.9994], ["Si", 0.1682, 0.3369, 0.9993], ["Si", 0.3363, 0.6708, 0.9997], ["Si", 0.3335, 0.1678, 0.0009], ["Si", 0.5003, 0.5014, 0.0009], ["Si", 0.6696, 0.8342, 0.0007], ["Si", 0.4996, 0.0012, 0.0001], ["Si", 0.6683, 0.3356, 0.0006], ["Si", 0.8316, 0.6654, 0.9996], ["Si", 0.8344, 0.1668, 0.0003], ["C", 0.169, 0.6683, 0.014], ["C", 0.3331, 0.0, 0.0143], ["C", 0.1679, 0.1691, 0.0143], ["C", 0.3345, 0.5036, 0.0137], ["C", 0.5031, 0.8362, 0.0137], ["C", 0.5009, 0.3348, 0.0143], ["C", 0.6674, 0.6676, 0.0146], ["C", 0.8346, 0.0004, 0.0144], ["C", 0.6667, 0.1672, 0.0137], ["C", 0.835, 0.5015, 0.0143], ["C", 0.0004, 0.834, 0.0126], ["C", 0.0005, 0.3339, 0.0138], ["Si", 0.1671, 0.6668, 0.0566], ["Si", 0.333, 0.9997, 0.0568], ["Si", 0.1666, 0.1671, 0.0566], ["Si", 0.3332, 0.5007, 0.0565], ["Si", 0.5006, 0.8338, 0.0566], ["Si", 0.5001, 0.3337, 0.0568], ["Si", 0.6669, 0.6668, 0.0569], ["Si", 0.8337, 0.0, 0.0567], ["Si", 0.6665, 0.1665, 0.0566], ["Si", 0.8335, 0.5002, 0.0566], ["Si", 0.0001, 0.8333, 0.0562], ["Si", 0.9999, 0.3331, 0.0564], ["C", 0.1667, 0.5, 0.0708], ["C", 0.3333, 0.8333, 0.0708], ["C", 0.1667, 1.0, 0.0708], ["C", 0.3333, 0.3333, 0.0708], ["C", 0.5, 0.6667, 0.0708], ["C", 0.5, 0.1667, 0.0708], ["C", 0.6667, 0.5, 0.0708], ["C", 0.8333, 0.8333, 0.0708], ["C", 0.6667, 1.0, 0.0708], ["C", 0.8333, 0.3333, 0.0708], ["C", 0.0, 0.6667, 0.0708], ["C", 0.0, 0.1667, 0.0708], ["Si", 0.1667, 0.5, 0.1134], ["Si", 0.3333, 0.8333, 0.1134], ["Si", 0.1667, 1.0, 0.1134], ["Si", 0.3333, 0.3333, 0.1134], ["Si", 0.5, 0.6667, 0.1134], ["Si", 0.5, 0.1667, 0.1134], ["Si", 0.6667, 0.5, 0.1134], ["Si", 0.8333, 0.8333, 0.1134], ["Si", 0.6667, 1.0, 0.1134], ["Si", 0.8333, 0.3333, 0.1134], ["Si", 0.0, 0.6667, 0.1134], ["Si", 0.0, 0.1667, 0.1134], ["C", 0.1667, 0.6667, 0.1276], ["C", 0.3333, 0.0, 0.1276], ["C", 0.1667, 0.1667, 0.1276], ["C", 0.3333, 0.5, 0.1276], ["C", 0.5, 0.8333, 0.1276], ["C", 0.5, 0.3333, 0.1276], ["C", 0.6667, 0.6667, 0.1276], ["C", 0.8333, 0.0, 0.1276], ["C", 0.6667, 0.1667, 0.1276], ["C", 0.8333, 0.5, 0.1276], ["C", 0.0, 0.8333, 0.1276], ["C", 0.0, 0.3333, 0.1276], ["Si", 0.1667, 0.6667, 0.1701], ["Si", 0.3333, 0.0, 0.1701], ["Si", 0.1667, 0.1667, 0.1701], ["Si", 0.3333, 0.5, 0.1701], ["Si", 0.5, 0.8333, 0.1701], ["Si", 0.5, 0.3333, 0.1701], ["Si", 0.6667, 0.6667, 0.1701], ["Si", 0.8333, 0.0, 0.1701], ["Si", 0.6667, 0.1667, 0.1701], ["Si", 0.8333, 0.5, 0.1701], ["Si", 0.0, 0.8333, 0.1701], ["Si", 0.0, 0.3333, 0.1701], ["C", 1.0, 0.5, 0.1842], ["C", 0.1667, 0.8333, 0.1842], ["C", 0.0, 0.0, 0.1842], ["C", 0.1667, 0.3333, 0.1842], ["C", 0.3333, 0.6667, 0.1842], ["C", 0.3333, 0.1667, 0.1842], ["C", 0.5, 0.5, 0.1842], ["C", 0.6667, 0.8333, 0.1842], ["C", 0.5, 1.0, 0.1842], ["C", 0.6667, 0.3333, 0.1842], ["C", 0.8333, 0.6667, 0.1842], ["C", 0.8333, 0.1667, 0.1842], ["Si", 1.0, 0.5, 0.2268], ["Si", 0.1667, 0.8333, 0.2268], ["Si", 0.0, 0.0, 0.2268], ["Si", 0.1667, 0.3333, 0.2268], ["Si", 0.3333, 0.6667, 0.2268], ["Si", 0.3333, 0.1667, 0.2268], ["Si", 0.5, 0.5, 0.2268], ["Si", 0.6667, 0.8333, 0.2268], ["Si", 0.5, 1.0, 0.2268], ["Si", 0.6667, 0.3333, 0.2268], ["Si", 0.8333, 0.6667, 0.2268], ["Si", 0.8333, 0.1667, 0.2268], ["C", 0.1667, 0.6667, 0.241], ["C", 0.3333, 0.0, 0.241], ["C", 0.1667, 0.1667, 0.241], ["C", 0.3333, 0.5, 0.241], ["C", 0.5, 0.8333, 0.241], ["C", 0.5, 0.3333, 0.241], ["C", 0.6667, 0.6667, 0.241], ["C", 0.8333, 0.0, 0.241], ["C", 0.6667, 0.1667, 0.241], ["C", 0.8333, 0.5, 0.241], ["C", 0.0, 0.8333, 0.241], ["C", 0.0, 0.3333, 0.241], ["H", 0.1667, 0.6667, 0.2651], ["H", 0.3333, 0.0, 0.2651], ["H", 0.1667, 0.1667, 0.2651], ["H", 0.3333, 0.5, 0.2651], ["H", 0.5, 0.8333, 0.2651], ["H", 0.5, 0.3333, 0.2651], ["H", 0.6667, 0.6667, 0.2651], ["H", 0.8333, 0.0, 0.2651], ["H", 0.6667, 0.1667, 0.2651], ["H", 0.8333, 0.5, 0.2651], ["H", 0.0, 0.8333, 0.2651], ["H", 0.0, 0.3333, 0.2651], ["O", 0.1944, 0.5759, 0.842], ["O", 0.5125, 0.6416, 0.9052], ["Lu", 0.0147, 0.9351, 0.7524], ["Lu", 0.3709, 0.2041, 0.7417], ["O", 0.6641, 0.4282, 0.8508], ["Lu", 0.595, 0.5854, 0.8652], ["O", 0.1759, 0.3424, 0.9631], ["O", 0.8154, 0.6528, 0.9626], ["O", 0.024, 0.4572, 0.7575], ["O", 0.5045, 0.7071, 0.8401], ["O", 0.428, 0.6394, 0.7841], ["O", 0.6608, 0.0259, 0.7036], ["O", 0.408, 0.1548, 0.8314], ["O", 0.8205, 0.1789, 0.6539], ["Nb", 0.3519, 0.4947, 0.6848], ["O", 0.6729, 0.9956, 0.9113], ["O", 0.6496, 0.83, 0.6542], ["O", 0.865, 0.859, 0.714], ["O", 0.1913, 0.5045, 0.7013], ["O", 0.2632, 0.8691, 0.8441], ["Nb", 0.1473, 0.6978, 0.865], ["Lu", 0.8456, 0.4984, 0.9366], ["O", 0.9558, 0.5513, 0.8887], ["Lu", 0.1714, 0.6941, 0.6835], ["Lu", 0.1795, 0.1904, 0.9364], ["O", 0.3797, 0.9861, 0.9087], ["O", 0.4995, 0.17, 0.7771], ["O", 0.7016, 0.8381, 0.7711], ["Lu", 0.2856, 0.064, 0.8716], ["O", 0.331, 0.3434, 0.7084], ["Nb", 0.6324, 0.6459, 0.9343], ["O", 0.3352, 0.1669, 0.9641], ["O", 0.7863, 0.4492, 0.7904], ["O", 0.4828, 0.9969, 0.9624], ["O", 0.6558, 0.3174, 0.6533], ["Nb", 0.6402, 0.1889, 0.6845], ["Nb", 0.0477, 0.2858, 0.7571], ["O", 0.3446, 0.6719, 0.655], ["O", 0.6778, 0.83, 0.9629], ["O", 0.771, 0.9771, 0.829], ["Nb", 0.617, 0.8448, 0.8072], ["O", 0.7106, 0.2904, 0.9051], ["Lu", 0.5784, 0.6249, 0.7501], ["Lu", 0.5572, 0.3639, 0.8055], ["O", 0.5111, 0.1923, 0.7098], ["O", 0.4742, 0.4088, 0.7662], ["Nb", 0.5319, 0.8553, 0.6855], ["O", 0.8208, 0.7582, 0.856], ["Lu", 0.9757, 0.4413, 0.8069], ["O", 0.979, 0.0869, 0.9068], ["O", 0.0848, 0.854, 0.889], ["O", 0.9804, 0.6614, 0.7088], ["Nb", 0.9459, 0.905, 0.8819], ["Nb", 0.795, 0.3904, 0.8705], ["Lu", 0.9928, 0.1039, 0.816], ["O", 0.0145, 0.2056, 0.7191], ["Nb", 0.8374, 0.6984, 0.6942], ["O", 0.4072, 0.4267, 0.8349], ["Lu", 0.9869, 0.3281, 0.6819], ["O", 0.0832, 0.0611, 0.8556], ["O", 0.1813, 0.8337, 0.9618], ["O", 0.8096, 0.3281, 0.7065], ["O", 0.333, 0.1653, 0.6537], ["O", 0.1734, 0.332, 0.6554], ["O", 0.1608, 0.397, 0.7989], ["O", 0.697, 0.5529, 0.7186], ["O", 0.5167, 0.0038, 0.655], ["O", 0.2204, 0.9479, 0.7784], ["Lu", 0.8456, 0.4854, 0.7421], ["O", 0.6689, 0.3367, 0.9636], ["O", 0.8073, 0.8266, 0.9151], ["O", 0.6862, 0.538, 0.9091], ["O", 0.8676, 0.307, 0.8449], ["O", 0.5024, 0.666, 0.7067], ["O", 0.3479, 0.6992, 0.9624], ["O", 0.6693, 0.6193, 0.808], ["O", 0.1193, 0.1601, 0.7728], ["O", 0.0146, 0.5073, 0.6543], ["O", 0.4955, 0.9228, 0.8009], ["O", 0.9054, 0.7002, 0.7647], ["Nb", 0.3788, 0.0125, 0.8016], ["Nb", 0.3365, 0.538, 0.8184], ["O", 0.8265, 0.1503, 0.9634], ["O", 0.819, 0.6621, 0.6529], ["O", 0.0034, 0.0165, 0.9627], ["Nb", 0.8685, 0.694, 0.8064], ["Lu", 0.1635, 0.1256, 0.681], ["Lu", 0.5019, 0.1887, 0.9322], ["O", 0.2386, 0.7083, 0.9014], ["O", 0.1811, 0.0343, 0.7215], ["O", 0.5071, 0.5119, 0.9638], ["O", 0.3513, 0.2241, 0.9046], ["Nb", 0.3228, 0.8322, 0.9375], ["O", 0.9906, 0.996, 0.6538], ["O", 0.0046, 0.508, 0.9635], ["O", 0.4794, 0.4995, 0.6536], ["Nb", 0.8095, 0.0083, 0.9343], ["O", 0.3704, 0.8321, 0.7047], ["O", 0.8943, 0.1977, 0.7832], ["O", 0.9819, 0.6319, 0.8306], ["O", 0.96, 0.8962, 0.8034], ["O", 0.1603, 0.8354, 0.6537]]}, "definitions": "The barrier for holes is the channel's valence edge less the insulator's, and that for electrons is the insulator's conduction edge less the channel's. By our own rule, the glass's valence edge passes over one filled level for every 20 anions, which in oxides usually puts it 0.2 to 0.7 eV under the highest, and with nitrogen can put it further. Its conduction edge passes over up to as many empty levels that are spread over fewer than ten atoms.", "run_times": ["r²SCAN and HSE06 on the channel's crystal (8 atoms): 8 s on 16 vCPUs (Intel Xeon).", "melt, quench and vibrations of the glass with PET-MAD, 6 runs (102 atoms): 2,126 to 3,029 s each on 4 vCPUs (AMD EPYC).", "r²SCAN relaxation of the glass in the DFT code, 6 runs (102 atoms): 241 to 834 s each on 16 vCPUs (AMD EPYC, Intel Xeon).", "levels of the glass in the DFT code, once with HSE06 and twice with dielectric-dependent PBE0, 6 runs (102 atoms): 378 to 682 s each on 16 vCPUs (AMD EPYC, Intel Xeon).", "melt and quench of the insulator on the channel with PET-MAD, 10 runs (270 atoms): 638 to 2,855 s each on 16 vCPUs (AMD EPYC, Intel Xeon).", "r²SCAN relaxation of the stack in the DFT code, 10 runs (366 atoms): 293 to 807 s each on 16 vCPUs (AMD EPYC, Intel Xeon)."]}